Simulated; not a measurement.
{"step": "Si• + H₂ → Si–H + H", "site": "a dangling bond on Si, backed by two C and one N", "place": "0.6 Å into the 4H-SiC from interface 1, 4H-SiC(11-20) under nitrided SiO₂", "stack": "nitrided SiO₂ on 4H-SiC(11-20)", "series": ["a molecule that passivates one dangling bond and frees an H atom (at H162, a dangling bond on Si, backed by two C and one N) in a stack of nitrided SiO₂ on 4H-SiC(11-20), by the molecule", "the step X• + H₂ → X–H + H (X is the site's own atom), at the dangling bonds in a stack of nitrided SiO₂ on 4H-SiC(11-20)"], "model": "The clean cell has 251 atoms and is 10.7 × 10.1 Å in the plane. It repeats 15 Å of 4H-SiC and 12 Å of amorphous SiO₂, with no vacuum. In the plane the 4H-SiC has r²SCAN's lattice constant (a = 3.078 Å). The film is one small, fully bonded network of about 2.3 g/cm³, which stands in for the glass. Each face has seven Si–O and one C–Si bonds to the film, with six threefold N atoms in place of C. The cell is one of 48 networks that were annealed by switching bonds under a model of springs, with four H atoms on chosen sorts of site. The learned potential PET-MAD relaxed the lowest, and r²SCAN chose among eight for a low energy, a clean gap, a small field in the channel and a usual density. The cell was aged until 47 anneals and pushes with PET-MAD proposed nothing that r²SCAN put 0.01 eV lower. r²SCAN then relaxed its atoms and its period. A real interface has many local structures, and this is only one.", "method": "Plane-wave PAW DFT in our DFT code, with waves that fade out about a cutoff of 510 eV and end at 561, the one k-point (¼, ¼, ¼) and 0.01 eV of Gaussian smearing. A model of springs sketched routes for this step, with its possible partners and the sides from which they meet. A learned potential followed those, and proposed 2 routes. The meta-GGA r²SCAN took a single point at each one's top, and relaxed the ends of each, with all atoms free in a fixed lattice. It ran a climbing-image nudged elastic band of five inner images on 1 of them. The screened hybrid HSE06 then relaxed that route's ends and band again. The values in the double range-separated hybrid HISS and the long-range corrected hybrid LC-ωPBE are single points on HSE06's structures. The values in r²SCAN+rVV10 and the GGA RPBE are single points on r²SCAN's structures. The periodic images of each stage's fitted dipole are removed by this study's own model of layered dielectrics. Every functional's start, top and end were solved with a search for lower electronic states. This is one step at one site of one model, and another mechanism can be lower. The energies have no vibrations, tunnelling or temperature.", "known_errors": "Against 10 measured activation energies of H₂'s reaction with dangling bonds and of the H's loss, with zero-point terms, HSE06 was 0.35 eV off on average (16% of their size). That missed our marks, but beat predicting no change between like cases. The others' mean misses were: HISS 0.36 eV (17%), r²SCAN 0.39 eV (18%). At the Si and Ge of a channel, its barriers counted from H₂ in the gas were on average 0.33 eV too low (21%), and its energies to free an H atom 0.48 eV too high (18%). Some of the measured barriers count from H₂ dissolved in the oxide, which could move that first error by 0.1 eV (6%) either way. Those are all in Si, SiGe, SiC or SiO₂, and no other material's, passivant's or step's energy was checked. In 162 cases drawn at random, a wider search from another seed found a top over 0.1 eV lower in r²SCAN for 11, by up to 1.05 eV (65% of its barrier). In 124 cases, VASP's r²SCAN barrier on the same structures differed by 0.01 eV on average (0.9%). A site alone was relaxed once from the clean stack's structure, with no search for lower forms. ", "notes": ["In r²SCAN the program warned that the band's barrier is doubtful.", "In r²SCAN no point of the path is higher than its end, which stands for the top."], "conventions": "The reaction energy is the end's less the start's. Each is this route's own local minimum, with the reactants or the products side by side, and their lowest form can lie well under it. Atoms keep their numbers in the clean stack, but for added ones and the site's own H, which follow those, and z runs across the layers. Each near atom is given in one periodic image, so a bond may cross the cell's edge. An IAO charge is an atom's charge in our DFT code's intrinsic atomic orbitals.", "bonds_in_HSE06": {"broken": ["H252–H253"], "formed": ["Si157–H252"]}, "barrier_eV": {"HSE06": 0.57, "HISS": 0.55, "LC-ωPBE": 0.53, "r²SCAN": 0.55, "r²SCAN+rVV10": 0.54, "RPBE": 0.67}, "reverse_barrier_eV": {"HSE06": 0.03, "HISS": 0.07, "LC-ωPBE": 0.09, "r²SCAN": 0.0, "r²SCAN+rVV10": 0.0, "RPBE": 0.0}, "reaction_energy_eV": {"HSE06": 0.54, "HISS": 0.48, "LC-ωPBE": 0.44, "r²SCAN": 0.55, "r²SCAN+rVV10": 0.54, "RPBE": 0.67}, "eV over the neutral dangling bond alone and H₂ in the gas": {"start": {"HSE06": 0.22, "HISS": 0.18, "LC-ωPBE": 0.24, "r²SCAN": 0.15, "r²SCAN+rVV10": 0.05, "RPBE": 0.47}, "top": {"HSE06": 0.79, "HISS": 0.73, "LC-ωPBE": 0.77, "r²SCAN": 0.7, "r²SCAN+rVV10": 0.59, "RPBE": 1.15}, "end": {"HSE06": 0.76, "HISS": 0.66, "LC-ωPBE": 0.68, "r²SCAN": 0.7, "r²SCAN+rVV10": 0.59, "RPBE": 1.15}}, "eV over the neutral passivated site alone and a free H atom": {"start": {"HSE06": -0.37, "HISS": -0.33, "LC-ωPBE": -0.26, "r²SCAN": -0.55, "r²SCAN+rVV10": -0.62, "RPBE": -0.34}, "top": {"HSE06": 0.2, "HISS": 0.22, "LC-ωPBE": 0.27, "r²SCAN": 0.0, "r²SCAN+rVV10": -0.08, "RPBE": 0.33}, "end": {"HSE06": 0.17, "HISS": 0.15, "LC-ωPBE": 0.18, "r²SCAN": 0.0, "r²SCAN+rVV10": -0.08, "RPBE": 0.33}}, "reaction_energy_between_the_separated_parts_eV": {"HSE06": 0.59, "HISS": 0.51, "LC-ωPBE": 0.5, "r²SCAN": 0.7, "r²SCAN+rVV10": 0.67, "RPBE": 0.81}, "agreement_of_the_functionals": {"spread_of_the_barrier": "0.14 eV, or 25% of HSE06's barrier", "all_give_the_reaction_energy_one_sign": true}, "paths": {"HSE06": {"distance_along_it_angstrom": [0.0, 0.6, 1.0, 1.56, 2.47, 3.02, 3.62], "uncorrected_energy_eV": [0.0, 0.04, 0.05, 0.0, 0.14, 0.57, 0.54], "lengths_angstrom": {"Si157–H252": [3.27, 2.97, 2.75, 2.58, 2.04, 1.52, 1.48], "H252–H253": [0.75, 0.74, 0.74, 0.75, 0.78, 1.39, 1.98]}}, "r²SCAN": {"distance_along_it_angstrom": [0.0, 0.52, 1.06, 1.61, 2.17, 2.78, 3.33], "uncorrected_energy_eV": [0.0, 0.03, 0.05, 0.0, 0.04, 0.25, 0.55], "lengths_angstrom": {"Si157–H252": [3.29, 3.08, 2.75, 2.58, 2.26, 1.85, 1.5], "H252–H253": [0.75, 0.74, 0.74, 0.75, 0.76, 0.82, 1.58]}}}, "hydrogen's_vibrations_in_r²SCAN": {"moving_atoms_with_all_others_held": ["H252", "H253"], "harmonic_modes_per_cm": {"start": [232, 294, 349, 406, 463, 4277], "top": [92, 258, 427, 692, 812, 1964], "end": [92, 258, 427, 692, 812, 1964], "H₂ in the gas": [4437]}, "zero_point_energy_to_add_eV": {"barrier": {"H": -0.11, "D": -0.078}, "top_over_H₂_in_the_gas": {"H": -0.01, "D": -0.01}, "reverse_barrier": {"H": 0.0, "D": 0.0}, "reaction_energy": {"H": -0.11, "D": -0.078}}}, "rates": {"about": "Estimates as (kT/h) exp(−barrier/kT), with any zero-point term above, and with no entropy or tunnelling. They are for atoms that already lie as at that end, so the supply of a reactant isn't in them. A barrier under 0.15 eV has none, nor has a path with no top between its ends, or an end that is held or that lies over a dip. The isotope ratio is from the harmonic partition functions of the modes above. An error of 0.1 eV is a factor of 18 at 125 °C, and of 6 at 400 °C.", "forward at 125 °C": {"log10_per_second": {"HSE06": 7.1, "HISS": 7.3, "LC-ωPBE": 7.6}, "spread_in_decades": 0.5}, "forward at 400 °C": {"log10_per_second": {"HSE06": 9.7, "HISS": 9.9, "LC-ωPBE": 10.0}, "spread_in_decades": 0.3}}, "electrons_in_HSE06": {"gap of 4H-SiC, eV": 3.13, "start": {"iao_charges": {"H252": 0.0, "H253": -0.02, "Si157": 0.88}, "hirshfeld_spins": {"Si157": 0.56}, "localised orbitals over the valence edge of 4H-SiC": [{"eV": 0.93, "spin": "up", "filling": 1.0, "largest_shares": {"Si157": 0.42, "H253": 0.1, "C144": 0.08, "C158": 0.07}}, {"eV": 3.38, "spin": "down", "filling": 0.0, "largest_shares": {"Si157": 0.39, "H253": 0.09}}]}, "top": {"iao_charges": {"H252": -0.11, "H253": -0.02, "Si157": 1.04}, "hirshfeld_spins": {"H253": 0.61, "Si157": 0.12}, "localised orbitals over the valence edge of 4H-SiC": [{"eV": 0.05, "spin": "up", "filling": 1.0, "largest_shares": {"H253": 0.43, "H252": 0.17, "Si157": 0.08}}]}, "end": {"iao_charges": {"H252": -0.12, "H253": 0.0, "Si157": 1.04}, "hirshfeld_spins": {"H253": 0.74}}}, "ends_in_HSE06": {"start": [{"atom": "H252", "bonds_angstrom": {"H253": 0.747}}, {"atom": "H253", "bonds_angstrom": {"H252": 0.747}}, {"atom": "Si157", "bonds_angstrom": {"N148": 1.771, "C144": 1.893, "C158": 1.908}, "bond_angles_degrees": [103.1, 111.2, 115.6]}], "end": [{"atom": "H252", "bonds_angstrom": {"Si157": 1.479}}, {"atom": "H253", "bonds_angstrom": {}}, {"atom": "Si157", "bonds_angstrom": {"H252": 1.479, "N148": 1.766, "C144": 1.89, "C158": 1.903}, "bond_angles_degrees": [102.9, 107.9, 109.2, 110.6, 110.7, 115.4]}]}, "near_atoms_in_HSE06_angstrom": {"start": {"H253": [-0.12, 0.24, -0.17], "H252": [0.15, 0.18, 0.53], "O228": [-2.43, -0.71, 0.6], "O231": [2.41, -0.66, 0.96], "Si157": [0.25, 0.68, -2.7], "O244": [1.57, 1.45, 2.21], "O194": [0.81, 3.01, 0.2], "O220": [-2.35, 1.89, 1.02], "O199": [-0.49, -1.56, 2.74], "Si183": [-2.95, 0.48, 1.52], "N148": [1.83, -0.09, -2.9], "Si184": [2.89, 0.6, 1.82], "O198": [-2.41, -2.05, -1.61], "Si185": [1.14, 2.94, 1.78], "Si147": [1.86, -1.84, -2.64], "C158": [0.26, 2.59, -2.67], "C144": [-0.73, 0.03, -4.19], "Si151": [-1.49, 3.29, -2.75], "Si143": [-0.67, -1.88, -4.2], "Si137": [-2.49, 0.67, -4.24], "Si129": [2.81, 0.63, -4.21], "Si139": [1.11, 3.19, -4.26], "Si125": [0.18, 0.65, -5.75]}, "top, those over 0.1 Å from the start": {"H253": [0.0, 0.0, 0.0], "H252": [-0.26, 0.2, -1.35]}, "end, those over 0.1 Å from the start": {"H253": [-0.03, 0.26, 0.53], "H252": [-0.33, 0.18, -1.43]}}, "run_times": ["r²SCAN relaxation in our DFT code (251 atoms): 35 s on 16 vCPUs (AMD EPYC).", "r²SCAN single point with a search for lower states in our DFT code, 4 runs (250 to 252 atoms): 76 to 272 s each on 16 vCPUs (AMD EPYC, Intel Xeon).", "sketches of the reaction's routes from a model of springs: 3 s on 2 vCPUs (Intel Xeon).", "searches for saddles and their ends with a learned potential, and not DFT (252 atoms): 36 s on one shared H100.", "r²SCAN single point in our DFT code, 2 runs (252 atoms): 98 to 100 s each on 16 vCPUs (Intel Xeon).", "r²SCAN relaxation of a reaction's end in our DFT code, 5 runs (250 to 252 atoms): 83 to 297 s each on 16 vCPUs (AMD EPYC, Intel Xeon).", "r²SCAN elastic band in our DFT code (252 atoms): 1,014 s on 16 vCPUs (AMD EPYC).", "HSE06 relaxation in our DFT code (251 atoms): 246 s on 16 vCPUs (AMD EPYC).", "HSE06 single point with a search for lower states in our DFT code, 5 runs (250 to 252 atoms): 25 to 28 s each on one H200.", "HSE06 relaxation of a reaction's end in our DFT code, 3 runs (250 to 252 atoms): 15 to 18 s each on one H200.", "HSE06 elastic band in our DFT code (252 atoms): 134 s on one H200.", "HISS single point with a search for lower states in our DFT code, 5 runs (250 to 252 atoms): 40 to 55 s each on one H200.", "RPBE single point with a search for lower states in our DFT code, 4 runs (250 to 252 atoms): 72 to 109 s each on 16 vCPUs (AMD EPYC, Intel Xeon).", "r²SCAN+rVV10 single point with a search for lower states in our DFT code, 4 runs (250 to 252 atoms): 129 to 209 s each on 16 vCPUs (AMD EPYC, Intel Xeon).", "LC-ωPBE single point with a search for lower states in our DFT code, 5 runs (250 to 252 atoms): 52 to 84 s each on one H200.", "r²SCAN displacements of hydrogen in our DFT code, 2 runs (252 atoms): 437 to 459 s each on 16 vCPUs (AMD EPYC, Intel Xeon)."]}